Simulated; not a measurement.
{"film": "Co", "face": "Co(0001)", "precursor": "Co(Me-amd)2", "co_reactants": ["(CH3)2NNH2"], "abbreviations": {"HMe-amd": "N,N'-dimethylacetamidine, C4H10N2", "Me-amd": "N,N'-dimethylacetamidinate, C4H9N2"}, "about": "A calculated cycle of thermal atomic layer deposition (ALD), in growth on one face of the film itself, so it says nothing of nucleation on another material. Its values are calculated, and use a measurement only where they say so. The precursor and the process may never have been tried, and volatility wasn't calculated. * marks an adsorbed species, (g) a gas and (s) a solid. Formulas show which atoms are joined, and no multiple bonds.", "caveat": "In rev-vdW-DF2's tests of this slab with Cl, CO and an adatom, a finer k-mesh than the energies' moved an energy of adsorption by up to 0.02 eV (1.2%), a wider cell (where the site was the same) by 0.01 eV (0.7%), and more held layers by 0.02 eV (0.9%), where the percentages are of those energies' mean size. r²SCAN+rVV10 makes the clean slab a stronger magnet than rev-vdW-DF2 does (1.80 μB an atom against 1.67), and can stand apart on it: counted from CH₄ and H₂, it puts a C atom 0.67 eV higher, against at most 0.13 on the pure metals without spin.", "series": ["Thermal ALD on Co(0001) with (CH3)2NNH2, in which the metal's precursor changes", "Thermal ALD on Co(0001) from Co(Me-amd)2, in which the co-reactant changes", "Thermal ALD from Co(Me-amd)2 and (CH3)2NNH2, in which the film or its face changes"], "conditions": "Co(Me-amd)2 at 10 Pa for 2 s, then (CH3)2NNH2 at 100 Pa for 10 s, each followed by 5 s in vacuum.", "method": {"slab": "The slab was cut from the crystal at rev-vdW-DF2's lattice (a = 2.478, c = 4.003 Å), and is 6.0 Å thick, with its lowest 50% of atoms held. It's a magnet in rev-vdW-DF2, with up to 1.7 μB on an atom, and the learned potentials that proposed its structures take no spin.", "dft": "Plane-wave PAW DFT in our DFT code. Each adsorbed fragment and each step was calculated alone on a slab about 11 to 14 Å wide. Learned potentials proposed poses and paths, and rev-vdW-DF2 gave the structures and the adsorbates' harmonic vibrations. r²SCAN+rVV10, optB88-vdW and RPBE are single points on those. optB88-vdW is close kin to rev-vdW-DF2, so their agreement shows little. RPBE has no dispersion, and can leave a molecule unbound on those structures, which acts as a false barrier to its landing, so its kinetics means little for bulky precursors.", "network": "The steps were listed by rule: the loss of each ligand, the scissions of small fragments, chosen transfers of H and of ligands, and the ways to volatile products. A step outside that list may be faster. A metal complex or silane that any of our cycles doses is taken only in the pose in which it lands, even where a step makes it on the face. Some have a form that is lower by 0.2 to about 2 eV, so such a step can be far too slow. A larger ligand breaks down only by the one or two routes that a rough search with the learned potential PET-MAD found easiest, and takes H in one order. That choice matters: for one Ru precursor, adding other cycles' carbon fragments cut the growth 7 to 600 times, and the precursor's own deposition thousands of times.", "rates": "Harmonic transition-state theory, on the adsorbates' own modes less a saddle's lowest, with those under 50 cm⁻¹ raised to that, and ideal gases with their full entropy. There's no tunnelling, and equivalent paths count once. Diffusion and a molecule's landing in its adsorbed state are assumed to have no barrier. An atom joins or leaves a solid, with no barrier, as a bare adatom. On a flat face a lone one usually lies well above the solid, so the last ligand may leave more easily at a real step or island. A metal atom can also do so with one of the face's O, as at a kink, and in a further run with one halogen. Either can give etching, which may or may not be real. Where DFT's layers of a compound film's own elements, or of Al or Zn, gather into islands, atoms also pass straight between those and the solids, which can speed etching as well as growth, though a step's values are a lone adatom's. Other atoms first have to leave theirs.", "simulation": "Our own mean-field rate equations, with 15 sites a nm² and nothing fitted to measurements, ran from the clean face for up to 100 cycles. Residues can go on building up for thousands, so even a growth that isn't marked as still changing may later fall, or stop. By-products never return, one with a metal, Si or B but no C or H leaves no faster than its vapour pressure in that functional allows (where it isn't also a reactant, and the calculated solids and 100 Pa of O2 can make it up; RPBE's is often many powers of ten above the others', and can give false etching), and the face keeps its structure. In a cycle, residues stay on top and block the face, and a solid that their chemical potentials favour is only noted. The precursor was also run by itself, on the steps that all its cycles on this face share, and once more with its metal's carbides, nitrides, oxides and phosphides free to grow and one atomic layer of the film within reach. Any carbon of its own can also become graphite, with no barrier, in a third such run, and in no other. In those three its own O, and its N except on a nitride, are crowded as its other fragments are. No other solid has a surface of its own, so the model can miss the growth of an oxide that ends a real window. The cycles ended sooner only where they repeated exactly, or were very slow to integrate. Any others are marked as still changing if their deposit varied by over 5% plus 0.005 atoms a nm² in the last 30, unless they swing. A swing's mean can depend on the time steps. Bare foreign adatoms that are under 1e-20 a site name no solid, unless the face also holds islands of them, or bare carbon chains.", "crowding": "A fragment's binding weakens as in DFT's layers of it, or of one with the same two or more atoms other than H, and steeply beyond the densest, which a small cell can make too sharp for a large ligand. Any other, and NH3, is raised by the layer's spreading pressure times its van der Waals footprint, and if it's volatile by at most its binding. Any attraction in DFT's layers is left out, unless single atoms gather into islands. A gas with a calculated vapour pressure counts as volatile above 1e-4 Pa, a sharp switch that can itself start or stop the growth. Only this cycle's own layers lend their curves, so another cycle on this face may crowd the same fragment differently. A molecule that may lie on top of the layer takes almost no room, so one that evaporates slowly can pile up past a layer. A metal complex's saddle is raised as its reactants are, and any other by the mean of its two sides. There are no hydrogen bonds between unlike species, so NH3 and H2O are hindered too much. In 5678 of our rev-vdW-DF2 calculations of a fragment or a saddle in a layer of another, made after this rule was chosen, the mean rise was 0.52 eV, and 0.80 eV by this rule, whose mean error was 0.50 eV (77% of the rises' mean size). 40% of those layers were of O, CO, Cl or F, and 75% on pure metals. A full layer can jam, since a step's products need their whole size in it, which can give a false lack of growth. Growth can be very sensitive to those sizes: making one residue 7% smaller cut one cycle's a hundredfold, and giving fragments that differ only in H their own sizes, in place of one, moved some onsets by over 200 K, in several functionals alike. The model also assumes that H crowds only H, that bare metal atoms crowd only each other, that a co-reactant's own O, N, halogen, Si, B, Al or Zn species crowd only each other (but for O beside a halide or oxide precursor), and that all the rest crowd each other. In DFT's layers those groups do crowd each other. The assumption stands in for a real layer's defects and for reactions on top of it, so the groups' amounts can add up to more than a real face holds. One further run has a single group. Where a layer was calculated in two cells, and its lone fragment binds more strongly in the wider one than in the narrower, that gain is left out, as is any smaller repulsion."}, "checks_against_measurements": ["This model missed our pass mark against published processes (70% of each outcome right, and temperatures within 50 K, better than guessing their median and 75% in order). So did an earlier version, whose cases guided its changes. It ran at its own doses, on flat faces, and is fitted to no case, but wasn't built blind to any. Growth counted, self-limited or not, at any temperature that the paper tried, unless one foreign solid stayed favoured. The figures are rev-vdW-DF2's. Its new cases are too few for a pass. Of 6 processes that grew the metal, it grew it in 3, but all of those are just old cases with one more dose. In 6 that grew an oxide or a nitride, it grew no metal, but nothing else either. For 7 precursors, its temperatures of decomposition were a mean 219 K from the published ones (42% of the absolute temperature; +162 K with its sign), or 120 K (23%; +40 K) if their carbon can become graphite, against 85 K for guessing their median. Many of the published ones are only upper bounds, and one is disputed. On the old cases, which are no test of the changes, it grew the metal in 19 of the 24 that did (RPBE in 4, and rev-vdW-DF2 in 2 if every adsorbate crowds every other), and wrongly in 3 of the 11 that didn't. It was off by 78 K (16%; +58 K) in 18 lowest reported temperatures of growth, against 47 K for guessing, and by 267 K (50%; +255 K) in 8 of decomposition, or 126 K (24%; +37 K) with graphite, against 86 K. Temperatures outside 50 to 650 °C count as those ends, and without graphite 9 of the 15 precursors didn't decompose below 650 °C. Most of the processes that grew the metal burn the ligands of Ru, Rh or Ir, and none confirms the model's growth from a chloride, or of a silicide or an aluminide.", "The model also missed our pass mark on published processes for Co, Cu, Ni, Pt, W and four nitrides, with no silicide or aluminide among them. They were listed beforehand, but the model was then changed after runs on closely related cycles, and a few weren't calculated. In rev-vdW-DF2 it grew the metal in 13 of 15 that did (7 if every adsorbate crowds every other, and 4 in RPBE), though two of those were only a Cu precursor's own decomposition. The count stayed at 13 until more of nitrogen's steps were added, which made it 14, but that came after these results had been seen, so the gain is no test. It grew the metal in just 2 of 12 more that had been set aside as poorer tests. It grew a conducting nitride in 2 of 10 that did, and only from 450 °C. Of 28 that gave an oxide, another nitride or nothing, it wrongly grew the conductor in 11 (4 with that crowding), and nothing in 14. With O₂ or O₃ as the only co-reactant, all 12 processes of Co, Cu, Ni and W really gave oxides, but it gave the metal in 7. It was off by a mean 122 K (23% of the absolute temperature; +89 K with its sign) in 11 lowest reported temperatures of growth, most of all on the nitrides, against 79 K for guessing their median. In 11 temperatures of decomposition, many only bounds and none on Cu or Ni, it was off by 264 K (51%; +264 K), or 135 K (26%; +84 K) with graphite, against 66 K. Those figures count as 650 °C the 2 that didn't grow below that, and the 7 that didn't decompose (1 with graphite).", "Against the tabulated enthalpies of 26 whole reactions of 12 precursors (halides, carbonyls and RuO₄), for each molecule of precursor, the mean absolute error was 1.57 eV (47% of the mean size) in rev-vdW-DF2, 1.59 (47%) in r²SCAN+rVV10, 1.94 (57%) in optB88-vdW and 1.76 (52%) in RPBE. Every one was too far uphill in every method, so the methods' spread doesn't show this error. VASP repeated three of them in all but RPBE, and was a further 0.05 to 0.36 eV uphill (2% to 13% of the error). In rev-vdW-DF2, 93 differences between them of over 0.3 eV (5.1 on average) were 15% off, and 95% had the right sign. So rev-vdW-DF2 missed our pass mark (0.5 eV and 15%). For 3 that burn two precursors' ligands, the mean absolute error was 5.53 eV (8.9% of the mean size) in rev-vdW-DF2, 4.46 (7.1%) in r²SCAN+rVV10, 5.67 (9.1%) in optB88-vdW and 4.88 (7.8%) in RPBE. So rev-vdW-DF2 missed our pass mark (the same).", "Against 15 barriers of small molecules on Ru, Rh, Ir and NiAl, derived from measurements (three are those of functionals that match molecular beams, one of them RPBE), the mean absolute error was 0.41 eV (46% of the mean size) in rev-vdW-DF2, 0.50 (55%) in r²SCAN+rVV10, 0.35 (39%) in optB88-vdW and 0.16 (18%) in RPBE. On average rev-vdW-DF2 put the 7 from the gas 0.56 eV (77%) too low, the 5 splittings on the surface 0.29 eV (31%) too low and the 3 recombinations 0.28 eV (22%) too high. In rev-vdW-DF2, 29 differences between them of over 0.2 eV (0.87 on average) were 58% off, and 86% had the right sign. So rev-vdW-DF2 missed our pass mark (0.2 eV and 25%, with differences under 50% off and 85% right in sign). RPBE met it. Trends between faces are barely tested. No measured case had a halogen, a precursor or a large ligand, or was on Mo or a silicide.", "Against 9 binding energies of H, O and small molecules on Ru, Rh and Ir, derived from measurements, the mean absolute error was 0.33 eV (29% of the mean size) in rev-vdW-DF2, 0.49 (43%) in r²SCAN+rVV10, 0.33 (29%) in optB88-vdW and 0.29 (25%) in RPBE. In rev-vdW-DF2, all of them were too strong. RPBE's error is mostly that of NH₃ and two alkanes, which it binds too weakly or not at all. In rev-vdW-DF2, 7 differences between them of over 0.2 eV (0.61 on average) were 25% off, and 100% had the right sign. So rev-vdW-DF2 missed our pass mark (0.2 eV and 25%, with differences under 50% off and 85% right in sign). Trends between faces are barely tested. No measured case had a halogen, a precursor or a large ligand, or was on Mo or a compound."], "this_network": {"fragments": 64, "steps": {"with a saddle": 101, "left out for want of a value": 1}, "layers": 12, "left_out": ["CH3NH2* → CH3* + NH2*"]}, "how_steps_are_given": "Each functional's list is the reaction energy and the barrier (electronic, in eV), and log10 of the rate constant per second at 200, 300 and 400 °C. All are for the bare face, and count from reactants that lie apart, so crowding changes them. A rate is the constant times each reactant's coverage, and a landing's is for one site at its dose's pressure. The bonds and the prefactor are rev-vdW-DF2's, and the prefactor goes with the electronic barrier at 300 °C. The lists of fastest steps rank only scissions, chosen transfers and desorption, and not additions or most other reverse steps, which may be faster.", "cycle": {"simulation": "rev-vdW-DF2's at 400 °C", "outcome": "no growth of Co, with solid C favoured", "route": "A closed route for one unit of film, which doesn't run at any useful rate. It's pieced together from the commonest steps in any of that simulation's cycles, with a preference for taking up a co-reactant and for ordinary by-products.", "net": {"reaction": "Co(Me-amd)2(g) + 1/2 (CH3)2NNH2(g) → Co(s) + 9/2 C2H4(g) + 11/6 N2(g) + 4/3 NH3(g)", "electronic energy, and free energy at 200, 300 and 400 °C with each gas at 1 bar, in eV": {"rev-vdW-DF2": [1.35, -3.42, -4.31, -5.18], "r²SCAN+rVV10": [1.7, -3.06, -3.95, -4.83], "optB88-vdW": [1.2, -3.57, -4.45, -5.33], "RPBE": [-0.34, -5.1, -5.99, -6.87]}, "agreement": "The functionals agree on the sign at 300 °C, where they differ by up to 2.04 eV, or 44% of its mean size.", "by_other_methods": {"about": "Enthalpy at 298 K, partly from measurement. The gases and the solid's free atoms are in each method, in Gaussians, with rev-vdW-DF2's vibrations. The atoms condense by their elements' measured enthalpies of sublimation (CRC Handbook, 2000), and a compound forms from its elements in rev-vdW-DF2. It has no spin–orbit coupling, whose lowering of a heavy atom would put deposition further downhill. No rate or simulation uses it. Against the tabulated enthalpies of 12 reductions of gaseous halides and oxides by H₂, the mean absolute error was 0.46 eV (20% of the mean size) in ωB97M-V, 0.55 (23%) in ωB97M(2) and 0.35 (15%) in CCSD(T). So ωB97M-V missed our pass mark (0.5 eV and 15%). On the 26 reactions by which the slabs' methods were checked, the mean absolute error was 0.72 eV (21% of the mean size) in ωB97M-V, 0.85 (25%) in ωB97M(2) and 0.32 (9.4%) in CCSD(T). On the 3 that burn ligands, the mean absolute error was 1.68 eV (2.7% of the mean size) in ωB97M-V, 1.68 (2.7%) in ωB97M(2) and 0.32 (2.1%) in CCSD(T) (on the 1 that gave a value). No scored case had Rh or Ir. The double hybrid ωB97M(2) can break down on Ni and Co complexes: it gives 4.0 eV for Ni(CO)4 → Ni + 4 CO, over twice CCSD(T)'s 1.9. No scored case had Co.", "enthalpy_at_25_°C_eV": {"ωB97M-V": 0.13, "ωB97M(2)": 0.17}}}, "doses": [{"dose": "Co(Me-amd)2", "sum": "Co(Me-amd)2(g) + C* → Co(s) + 9/2 C2H4(g) + 4 N*", "steps": [{"step": "Co(Me-amd)2(g) → Co(Me-amd)2*", "rev-vdW-DF2": [-3.46, 0.0, 3.7, 3.7, 3.7], "r²SCAN+rVV10": [-3.56, 0.0, 3.7, 3.7, 3.7], "optB88-vdW": [-3.42, 0.0, 3.7, 3.7, 3.7], "RPBE": [0.11, 0.11, -9.7, -9.4, -9.1]}, {"step": "Co(Me-amd)2* → Co(CH3NC(CH3)NCH2)(Me-amd)* + H*", "rev-vdW-DF2": [-0.06, 0.66, 7.4, 8.3, 9.0], "r²SCAN+rVV10": [0.13, 0.83, 5.5, 6.8, 7.7], "optB88-vdW": [0.06, 0.78, 6.1, 7.3, 8.1], "RPBE": [0.32, 1.0, 3.8, 5.4, 6.5], "bonds_at_the_saddle": "C–H 1.49 Å", "log10_prefactor": 14.2}, {"step": "Co(CH3NC(CH3)NCH2)(Me-amd)* → Co(Me-amd)* + CH3NC(CH3)NCH2*", "rev-vdW-DF2": [0.12, 0.94, 4.4, 6.2, 7.4], "r²SCAN+rVV10": [-0.26, 0.5, 9.1, 10.0, 10.7], "optB88-vdW": [0.0, 0.89, 4.9, 6.6, 7.7], "RPBE": [-0.83, 0.72, 6.8, 8.1, 9.1], "bonds_at_the_saddle": "Co–N 3.36 Å", "log10_prefactor": 14.4}, {"step": "Co(Me-amd)* → Co* + Me-amd*", "rev-vdW-DF2": [0.01, 0.22, 10.8, 11.1, 11.4], "r²SCAN+rVV10": [-0.04, 0.31, 9.8, 10.4, 10.8], "optB88-vdW": [0.03, 0.2, 11.0, 11.3, 11.6], "RPBE": [0.01, 0.17, 11.2, 11.5, 11.7], "bonds_at_the_saddle": "Co–N 2.85 Å", "log10_prefactor": 13.1}, {"step": "Me-amd* → CH3NC(CH3)NCH2* + H*", "rev-vdW-DF2": [-0.08, 0.61, 8.0, 8.9, 9.5], "r²SCAN+rVV10": [0.13, 0.75, 6.4, 7.6, 8.4], "optB88-vdW": [-0.01, 0.71, 6.9, 8.0, 8.8], "RPBE": [0.08, 0.76, 6.4, 7.5, 8.4], "bonds_at_the_saddle": "C–H 1.53 Å", "log10_prefactor": 14.2}, {"step": "CH3NC(CH3)NCH2* → CH3NC(CH3)NCH* + H*", "times": "2", "rev-vdW-DF2": [-0.24, 0.3, 11.1, 11.5, 11.8], "r²SCAN+rVV10": [-0.26, 0.26, 11.6, 11.9, 12.1], "optB88-vdW": [-0.15, 0.42, 9.9, 10.5, 10.9], "RPBE": [-0.13, 0.43, 9.8, 10.4, 10.8], "bonds_at_the_saddle": "C–H 1.58 Å", "log10_prefactor": 14.2}, {"step": "CH3NC(CH3)NCH* → CH3NC(CH3)NC* + H*", "times": "2", "rev-vdW-DF2": [-0.18, 1.0, 3.0, 4.6, 5.7], "r²SCAN+rVV10": [-0.09, 1.31, -0.3, 1.9, 3.4], "optB88-vdW": [-0.19, 1.11, 1.9, 3.7, 4.9], "RPBE": [-0.34, 1.42, -1.4, 0.9, 2.6], "bonds_at_the_saddle": "C–H 1.62 Å", "log10_prefactor": 13.4}, {"step": "CH3NC(CH3)NC* → CH2NC(CH3)NC* + H*", "times": "2", "rev-vdW-DF2": [0.01, 0.74, 5.8, 7.0, 7.8], "r²SCAN+rVV10": [-0.23, 0.78, 5.4, 6.6, 7.5], "optB88-vdW": [0.17, 0.86, 4.5, 5.9, 6.8], "RPBE": [0.43, 0.99, 3.1, 4.7, 5.8], "bonds_at_the_saddle": "C–H 1.54 Å", "log10_prefactor": 13.5}, {"step": "CH2NC(CH3)NC* → CHNC(CH3)NC* + H*", "times": "2", "rev-vdW-DF2": [-0.24, 0.38, 10.2, 10.7, 11.1], "r²SCAN+rVV10": [0.02, 0.54, 8.5, 9.3, 9.9], "optB88-vdW": [-0.21, 0.42, 9.7, 10.3, 10.8], "RPBE": [-0.25, 0.46, 9.3, 10.0, 10.5], "bonds_at_the_saddle": "C–H 1.59 Å", "log10_prefactor": 14.0}, {"step": "CHNC(CH3)NC* → CNC(CH3)NC* + H*", "times": "2", "rev-vdW-DF2": [-0.55, 0.23, 12.5, 12.8, 13.0], "r²SCAN+rVV10": [-0.6, 0.12, 13.0, 13.1, 13.1], "optB88-vdW": [-0.53, 0.27, 12.1, 12.4, 12.7], "RPBE": [-0.7, 0.07, 13.0, 13.1, 13.1], "bonds_at_the_saddle": "C–H 1.39 Å", "log10_prefactor": 14.8}, {"step": "CNC(CH3)NC* → CNC(CH2)NC* + H*", "times": "2", "rev-vdW-DF2": [0.61, 1.38, -1.5, 0.8, 2.4], "r²SCAN+rVV10": [0.6, 1.53, -3.1, -0.5, 1.3], "optB88-vdW": [0.64, 1.55, -3.3, -0.7, 1.1], "RPBE": [0.74, 2.1, -9.2, -5.5, -3.0], "bonds_at_the_saddle": "C–H 1.53 Å", "log10_prefactor": 13.0}, {"step": "CNC(CH2)NC* → CH2CNC* + CN*", "times": "2", "rev-vdW-DF2": [0.28, 1.16, 0.7, 2.7, 4.1], "r²SCAN+rVV10": [0.17, 1.3, -0.8, 1.5, 3.1], "optB88-vdW": [0.38, 1.28, -0.6, 1.7, 3.2], "RPBE": [0.86, 1.76, -5.8, -2.6, -0.4], "bonds_at_the_saddle": "N–C 1.98 Å", "log10_prefactor": 12.9}, {"step": "CH2CNC* → CH2C* + CN*", "times": "2", "rev-vdW-DF2": [-0.82, 0.32, 10.4, 11.0, 11.4], "r²SCAN+rVV10": [-1.02, 0.19, 11.8, 12.2, 12.4], "optB88-vdW": [-0.85, 0.3, 10.6, 11.2, 11.6], "RPBE": [-0.83, 0.27, 11.0, 11.5, 11.8], "bonds_at_the_saddle": "N–C 1.78 Å", "log10_prefactor": 13.9}, {"step": "CN* → C* + N*", "times": "4", "rev-vdW-DF2": [0.22, 1.84, -6.4, -3.0, -0.7], "r²SCAN+rVV10": [1.23, 2.4, -12.3, -7.9, -4.8], "optB88-vdW": [0.25, 1.89, -6.8, -3.4, -1.0], "RPBE": [0.56, 2.03, -8.4, -4.7, -2.1], "bonds_at_the_saddle": "C–N 1.82 Å", "log10_prefactor": 13.2}, {"step": "2 C* → C2*", "times": "5/2", "rev-vdW-DF2": [-0.29, 1.16, 1.1, 3.2, 4.8], "r²SCAN+rVV10": [-1.29, 0.87, 4.3, 5.9, 7.0], "optB88-vdW": [-0.31, 1.18, 0.9, 3.1, 4.6], "RPBE": [-0.58, 1.06, 2.2, 4.2, 5.5], "bonds_at_the_saddle": "C–C 1.90 Å", "log10_prefactor": 13.5}, {"step": "C2* + H* → CHC*", "times": "5/2", "rev-vdW-DF2": [-0.48, 0.74, 5.9, 7.3, 8.3], "r²SCAN+rVV10": [-0.34, 0.94, 3.8, 5.6, 6.8], "optB88-vdW": [-0.49, 0.76, 5.7, 7.1, 8.1], "RPBE": [-0.53, 0.78, 5.5, 7.0, 8.0], "bonds_at_the_saddle": "C–H 1.69 Å", "log10_prefactor": 13.9}, {"step": "CHC* + H* → CH2C*", "times": "5/2", "rev-vdW-DF2": [0.21, 0.86, 4.0, 5.7, 6.8], "r²SCAN+rVV10": [0.42, 0.95, 3.1, 4.8, 6.1], "optB88-vdW": [0.1, 0.89, 3.8, 5.5, 6.6], "RPBE": [0.03, 0.87, 3.9, 5.6, 6.7], "bonds_at_the_saddle": "C–H 1.37 Å", "log10_prefactor": 13.2}, {"step": "CH2C* + H* → CH2CH*", "times": "9/2", "rev-vdW-DF2": [0.31, 0.54, 7.5, 8.5, 9.2], "r²SCAN+rVV10": [0.21, 0.62, 6.6, 7.8, 8.6], "optB88-vdW": [0.3, 0.56, 7.3, 8.3, 9.1], "RPBE": [0.27, 0.56, 7.3, 8.4, 9.1], "bonds_at_the_saddle": "C–H 1.60 Å", "log10_prefactor": 13.3}, {"step": "CH2CH* + H* → C2H4*", "times": "9/2", "rev-vdW-DF2": [-0.03, 0.49, 7.9, 8.9, 9.5], "r²SCAN+rVV10": [-0.16, 0.5, 7.9, 8.8, 9.5], "optB88-vdW": [-0.08, 0.53, 7.5, 8.5, 9.2], "RPBE": [-0.15, 0.53, 7.4, 8.5, 9.2], "bonds_at_the_saddle": "C–H 1.67 Å", "log10_prefactor": 13.2}, {"step": "C2H4* → C2H4(g)", "times": "9/2", "rev-vdW-DF2": [1.15, 1.15, 4.5, 6.6, 8.0], "r²SCAN+rVV10": [1.33, 1.33, 2.7, 5.1, 6.7], "optB88-vdW": [1.04, 1.04, 5.7, 7.6, 8.9], "RPBE": [0.28, 0.28, 13.0, 13.1, 13.1], "log10_prefactor": 16.7}, {"step": "Co* → Co(s)", "reaction_energy_eV": {"rev-vdW-DF2": -1.03, "r²SCAN+rVV10": -0.95, "optB88-vdW": -0.98, "RPBE": -0.94}}]}, {"dose": "(CH3)2NNH2", "sum": "1/2 (CH3)2NNH2(g) + 4 N* → 11/6 N2(g) + 4/3 NH3(g) + C*", "steps": [{"step": "(CH3)2NNH2(g) → (CH3)2NNH2*", "times": "1/2", "rev-vdW-DF2": [-1.32, 0.0, 5.0, 5.0, 4.9], "r²SCAN+rVV10": [-1.51, 0.0, 5.0, 5.0, 4.9], "optB88-vdW": [-1.35, 0.0, 5.0, 5.0, 4.9], "RPBE": [-0.09, 0.0, 0.5, 0.5, 0.6]}, {"step": "(CH3)2NNH2* → CH3N(CH2)NH2* + H*", "times": "1/2", "rev-vdW-DF2": [-0.16, 0.79, 5.8, 7.0, 7.9], "r²SCAN+rVV10": [-0.15, 0.89, 4.7, 6.1, 7.1], "optB88-vdW": [-0.04, 0.89, 4.7, 6.1, 7.1], "RPBE": [0.13, 1.0, 3.5, 5.2, 6.3], "bonds_at_the_saddle": "C–H 1.50 Å", "log10_prefactor": 13.9}, {"step": "CH3N(CH2)NH2* → CH3N(CH)NH2* + H*", "times": "1/2", "rev-vdW-DF2": [-0.12, 0.51, 9.1, 9.9, 10.4], "r²SCAN+rVV10": [-0.09, 0.59, 8.3, 9.2, 9.8], "optB88-vdW": [-0.04, 0.6, 8.2, 9.1, 9.7], "RPBE": [-0.02, 0.61, 8.1, 9.0, 9.7], "bonds_at_the_saddle": "C–H 1.63 Å", "log10_prefactor": 14.3}, {"step": "CH3N(CH)NH2* → CH3NCH* + NH2*", "times": "1/2", "rev-vdW-DF2": [-1.55, 0.43, 9.4, 10.1, 10.6], "r²SCAN+rVV10": [-1.66, 0.62, 7.4, 8.4, 9.2], "optB88-vdW": [-1.62, 0.34, 10.3, 10.8, 11.2], "RPBE": [-1.59, 0.4, 9.7, 10.4, 10.9], "bonds_at_the_saddle": "N–N 1.87 Å", "log10_prefactor": 13.9}, {"step": "CH3NCH* → CH3N* + CH*", "times": "1/2", "rev-vdW-DF2": [-0.42, 0.9, 4.0, 5.6, 6.7], "r²SCAN+rVV10": [-0.02, 1.06, 2.3, 4.2, 5.6], "optB88-vdW": [-0.42, 0.93, 3.7, 5.4, 6.5], "RPBE": [-0.27, 1.03, 2.6, 4.5, 5.8], "bonds_at_the_saddle": "C–N 1.93 Å", "log10_prefactor": 13.5}, {"step": "CH3N* → CH2N* + H*", "times": "1/2", "rev-vdW-DF2": [0.08, 0.71, 6.3, 7.4, 8.2], "r²SCAN+rVV10": [-0.07, 0.63, 7.2, 8.2, 8.8], "optB88-vdW": [0.14, 0.8, 5.4, 6.6, 7.5], "RPBE": [0.23, 0.87, 4.6, 6.0, 7.0], "bonds_at_the_saddle": "C–H 1.50 Å", "log10_prefactor": 13.7}, {"step": "CH2N* → HCN* + H*", "times": "1/2", "rev-vdW-DF2": [-0.21, 0.81, 6.0, 7.3, 8.2], "r²SCAN+rVV10": [-0.38, 0.88, 5.3, 6.7, 7.7], "optB88-vdW": [-0.11, 0.9, 5.1, 6.5, 7.5], "RPBE": [-0.08, 0.93, 4.8, 6.3, 7.3], "bonds_at_the_saddle": "C–H 1.55 Å", "log10_prefactor": 14.4}, {"step": "HCN* → CN* + H*", "times": "1/2", "rev-vdW-DF2": [0.03, 0.93, 5.0, 6.6, 7.7], "r²SCAN+rVV10": [-0.04, 1.03, 3.9, 5.7, 6.9], "optB88-vdW": [0.03, 0.94, 4.9, 6.4, 7.5], "RPBE": [0.04, 0.95, 4.8, 6.4, 7.5], "bonds_at_the_saddle": "C–H 1.60 Å", "log10_prefactor": 14.7}, {"step": "CN* → C* + N*", "times": "1/2", "values": "as above"}, {"step": "CH* → C* + H*", "times": "1/2", "rev-vdW-DF2": [0.28, 1.03, 3.3, 5.1, 6.3], "r²SCAN+rVV10": [0.4, 1.22, 1.3, 3.4, 4.9], "optB88-vdW": [0.33, 1.09, 2.7, 4.5, 5.9], "RPBE": [0.44, 1.2, 1.6, 3.6, 5.1], "bonds_at_the_saddle": "C–H 1.66 Å", "log10_prefactor": 14.2}, {"step": "H* + N* → NH*", "times": "5/6", "rev-vdW-DF2": [-0.06, 1.12, 1.8, 3.9, 5.3], "r²SCAN+rVV10": [-0.38, 1.12, 1.8, 3.9, 5.3], "optB88-vdW": [-0.1, 1.13, 1.7, 3.8, 5.2], "RPBE": [-0.2, 1.1, 2.0, 4.1, 5.5], "bonds_at_the_saddle": "N–H 1.49 Å", "log10_prefactor": 13.7}, {"step": "NH* + H* → NH2*", "times": "5/6", "rev-vdW-DF2": [0.47, 1.15, 1.7, 3.8, 5.2], "r²SCAN+rVV10": [0.31, 1.07, 2.5, 4.4, 5.8], "optB88-vdW": [0.42, 1.18, 1.3, 3.5, 5.0], "RPBE": [0.29, 1.1, 2.2, 4.2, 5.6], "bonds_at_the_saddle": "N–H 1.35 Å", "log10_prefactor": 13.9}, {"step": "NH2* + H* → NH3*", "times": "4/3", "rev-vdW-DF2": [0.07, 1.21, 0.7, 3.0, 4.6], "r²SCAN+rVV10": [0.19, 1.33, -0.6, 1.9, 3.7], "optB88-vdW": [0.04, 1.23, 0.4, 2.7, 4.4], "RPBE": [-0.12, 1.21, 0.7, 3.0, 4.6], "bonds_at_the_saddle": "N–H 1.46 Å", "log10_prefactor": 13.6}, {"step": "NH3* → NH3(g)", "times": "4/3", "rev-vdW-DF2": [0.91, 0.91, 6.7, 8.2, 9.2], "r²SCAN+rVV10": [0.98, 0.98, 6.0, 7.6, 8.7], "optB88-vdW": [0.9, 0.9, 6.8, 8.2, 9.2], "RPBE": [0.41, 0.41, 12.1, 12.6, 12.9], "log10_prefactor": 16.2}, {"step": "2 N* → N2*", "times": "11/6", "rev-vdW-DF2": [0.59, 2.22, -9.6, -5.5, -2.6], "r²SCAN+rVV10": [-0.26, 1.71, -4.2, -1.0, 1.2], "optB88-vdW": [0.5, 2.23, -9.8, -5.6, -2.7], "RPBE": [-0.18, 2.02, -7.4, -3.7, -1.1], "bonds_at_the_saddle": "N–N 1.77 Å", "log10_prefactor": 14.0}, {"step": "N2* → N2(g)", "times": "11/6", "rev-vdW-DF2": [0.58, 0.58, 9.7, 10.6, 11.2], "r²SCAN+rVV10": [0.59, 0.59, 9.5, 10.5, 11.1], "optB88-vdW": [0.57, 0.57, 9.7, 10.6, 11.2], "RPBE": [0.12, 0.12, 13.0, 13.1, 13.1], "log10_prefactor": 15.7}]}]}, "competing_reactions": {"fastest_steps_of_each_reactant_and_ligand": {"Co(Me-amd)2*": [{"step": "Co(Me-amd)2* → Co(CH3NC(CH3)NCH2)(Me-amd)* + H*", "values": "as above"}, {"step": "Co(Me-amd)2* → Co(Me-amd)* + Me-amd*", "rev-vdW-DF2": [0.13, 1.0, 4.1, 5.9, 7.2], "r²SCAN+rVV10": [-0.25, 0.67, 7.6, 8.8, 9.6], "optB88-vdW": [0.07, 0.94, 4.6, 6.4, 7.6], "RPBE": [-0.59, 0.7, 7.3, 8.5, 9.4], "bonds_at_the_saddle": "Co–N 2.70 Å", "log10_prefactor": 14.7}, {"step": "Co(Me-amd)2* + H* → Co(Me-amd)* + HMe-amd*", "rev-vdW-DF2": [0.54, 1.95, -5.2, -1.6, 0.9], "r²SCAN+rVV10": [0.25, 1.79, -3.4, -0.2, 2.1], "optB88-vdW": [0.5, 1.93, -4.9, -1.4, 1.1], "RPBE": [-0.04, 1.48, -0.2, 2.5, 4.4], "bonds_at_the_saddle": "Co–N 3.67 Å, N–H 1.38 Å", "log10_prefactor": 15.6}, {"step": "Co(Me-amd)2* → Co(Me-amd)2(g)", "rev-vdW-DF2": [3.46, 3.46, -11.6, -5.3, -0.8], "r²SCAN+rVV10": [3.56, 3.56, -12.6, -6.1, -1.6], "optB88-vdW": [3.42, 3.42, -11.2, -4.9, -0.5], "RPBE": [-0.11, 0.0, 13.0, 13.1, 13.1], "log10_prefactor": 25.2}], "(CH3)2NNH2*": [{"step": "(CH3)2NNH2* → CH3N(CH2)NH2* + H*", "values": "as above"}, {"step": "(CH3)2NNH2* → (CH3)2NNH2(g)", "rev-vdW-DF2": [1.32, 1.32, 4.5, 6.8, 8.3], "r²SCAN+rVV10": [1.51, 1.51, 2.5, 5.1, 6.9], "optB88-vdW": [1.35, 1.35, 4.2, 6.5, 8.1], "RPBE": [0.09, 0.09, 13.0, 13.1, 13.1], "log10_prefactor": 18.3}], "Me-amd*": [{"step": "Me-amd* → CH3NC(CH3)NCH2* + H*", "values": "as above"}]}, "the_precursor_alone": {"about": "One dose and purge of the precursor on the clean face at 400 °C, in rev-vdW-DF2's simulation.", "gases_given_off_less_taken_up_per_nm2": {"H2(g)": 25, "HCN(g)": 14, "Co(Me-amd)2(g)": -3.5}, "left_on_each_nm2": {"C*": 14, "C2*": 0.052}, "one_of_its_routes": "Co(Me-amd)2(g) → Co(s) + 4 HCN(g) + 7 H2(g) + 4 C*", "steps": [{"step": "Co(Me-amd)2(g) → Co(Me-amd)2*", "values": "as above"}, {"step": "Co(Me-amd)2* → Co(CH3NC(CH3)NCH2)(Me-amd)* + H*", "values": "as above"}, {"step": "Co(CH3NC(CH3)NCH2)(Me-amd)* → Co(Me-amd)* + CH3NC(CH3)NCH2*", "values": "as above"}, {"step": "Co(Me-amd)* → Co* + Me-amd*", "values": "as above"}, {"step": "Me-amd* → CH3NC(CH3)NCH2* + H*", "values": "as above"}, {"step": "CH3NC(CH3)NCH2* → CH3NC(CH3)NCH* + H*", "times": "2", "values": "as above"}, {"step": "CH3NC(CH3)NCH* → CH3NC(CH3)NC* + H*", "times": "2", "values": "as above"}, {"step": "CH3NC(CH3)NC* → CH2NC(CH3)NC* + H*", "times": "2", "values": "as above"}, {"step": "CH2NC(CH3)NC* → CHNC(CH3)NC* + H*", "times": "2", "values": "as above"}, {"step": "CHNC(CH3)NC* → CNC(CH3)NC* + H*", "times": "2", "values": "as above"}, {"step": "CNC(CH3)NC* → CNC(CH2)NC* + H*", "times": "2", "values": "as above"}, {"step": "CNC(CH2)NC* → CH2CNC* + CN*", "times": "2", "values": "as above"}, {"step": "CH2CNC* → CH2C* + CN*", "times": "2", "values": "as above"}, {"step": "CH2C* → CHC* + H*", "times": "2", "rev-vdW-DF2": [-0.21, 0.66, 7.3, 8.3, 8.9], "r²SCAN+rVV10": [-0.42, 0.54, 8.5, 9.3, 9.8], "optB88-vdW": [-0.1, 0.79, 5.9, 7.1, 8.0], "RPBE": [-0.03, 0.85, 5.3, 6.6, 7.5], "bonds_at_the_saddle": "C–H 1.37 Å", "log10_prefactor": 14.0}, {"step": "CHC* → CH* + C*", "times": "2", "rev-vdW-DF2": [0.49, 1.36, -1.0, 1.4, 3.2], "r²SCAN+rVV10": [1.23, 1.84, -6.2, -2.9, -0.5], "optB88-vdW": [0.47, 1.36, -1.1, 1.3, 3.1], "RPBE": [0.66, 1.48, -2.4, 0.3, 2.2], "bonds_at_the_saddle": "C–C 1.91 Å", "log10_prefactor": 13.3}, {"step": "CH* → C* + H*", "times": "2", "values": "as above"}, {"step": "CN* + H* → HCN*", "times": "4", "rev-vdW-DF2": [-0.03, 0.89, 4.2, 5.9, 7.0], "r²SCAN+rVV10": [0.04, 1.07, 2.4, 4.3, 5.7], "optB88-vdW": [-0.03, 0.91, 4.0, 5.7, 6.9], "RPBE": [-0.04, 0.91, 4.0, 5.7, 6.9], "bonds_at_the_saddle": "C–H 1.60 Å", "log10_prefactor": 13.7}, {"step": "HCN* → HCN(g)", "times": "4", "rev-vdW-DF2": [1.91, 1.91, -3.1, 0.4, 2.8], "r²SCAN+rVV10": [2.08, 2.08, -4.9, -1.1, 1.5], "optB88-vdW": [1.76, 1.76, -1.4, 1.7, 3.9], "RPBE": [1.01, 1.01, 6.5, 8.3, 9.5], "log10_prefactor": 17.2}, {"step": "2 H* → H2*, with no saddle by assumption", "times": "7", "note": "Many starts of H2* fell apart as they relaxed on the learned potential PET-MAD, so the simulation lets it split and rejoin with no saddle, beside any path that has one. DFT didn't test that.", "reaction_energy_eV": {"rev-vdW-DF2": 0.81, "r²SCAN+rVV10": 0.94, "optB88-vdW": 0.78, "RPBE": 0.78}}, {"step": "H2* → H2(g)", "times": "7", "rev-vdW-DF2": [0.29, 0.29, 11.6, 12.0, 12.3], "r²SCAN+rVV10": [0.34, 0.34, 11.0, 11.6, 11.9], "optB88-vdW": [0.22, 0.22, 12.4, 12.7, 12.9], "RPBE": [0.02, 0.02, 13.0, 13.1, 13.1], "log10_prefactor": 14.6}, {"step": "Co* → Co(s)", "values": "as above"}]}, "by_thermodynamics": {"about": "Each reactant's most favourable overall reaction by itself or with the film, whatever its rate, among the calculated solids and this network's gases, by rev-vdW-DF2's free energy at 300 °C.", "Co(Me-amd)2": {"reaction": "Co(Me-amd)2(g) → Co(s) + 7/2 C(s) + 2 N2(g) + 9/2 CH4(g)", "electronic energy, and free energy at 200, 300 and 400 °C with each gas at 1 bar, in eV": {"rev-vdW-DF2": [-3.82, -7.5, -8.17, -8.82], "r²SCAN+rVV10": [-3.8, -7.48, -8.15, -8.8], "optB88-vdW": [-3.9, -7.58, -8.25, -8.9], "RPBE": [-4.54, -8.22, -8.89, -9.55]}, "agreement": "The functionals agree on the sign at 300 °C, where they differ by up to 0.74 eV, or 9% of its mean size."}, "(CH3)2NNH2": {"reaction": "(CH3)2NNH2(g) → N2(g) + 2 CH4(g)", "electronic energy, and free energy at 200, 300 and 400 °C with each gas at 1 bar, in eV": {"rev-vdW-DF2": [-1.71, -3.26, -3.54, -3.81], "r²SCAN+rVV10": [-1.76, -3.32, -3.59, -3.87], "optB88-vdW": [-1.83, -3.38, -3.66, -3.94], "RPBE": [-2.3, -3.86, -4.13, -4.41]}, "agreement": "The functionals agree on the sign at 300 °C, where they differ by up to 0.59 eV, or 16% of its mean size."}}, "decomposition_in_the_gas": {"method": "Single points in Gaussian bases in our DFT code, on PBE0-D3(BJ) structures, for the single steps that a search with the learned potential OrbMol-v2 found likeliest. Saddles have transition-state theory's rates, and bonds that break without one a ceiling, from rejoining at every collision. The rates are for 10 Pa of the vapour in 100 Pa of N2, and are forward ones alone, so less is lost where the products rejoin. Surfaces, chains and routes of several steps aren't counted, and can be far faster. Against 5 measured rates of silanes' and aluminium alkyls' eliminations at high pressure, the rates were off by a mean factor of 18.1 in ωB97M-V, 19.8 in PBE0-D3(BJ) and 86.0 in r²SCAN-D4. As free-energy barriers, in ωB97M-V, 8 differences between them of over 0.2 eV (0.68 on average) were 29% off, and 100% had the right sign. So ωB97M-V missed our pass mark (tenfold, with differences under 50% off and 85% right in sign). No transition metal's rate was checked, nor the slowing at low pressure. These rates aren't in the simulation.", "Co(Me-amd)2": {"fastest_at_400_°C": "Co(Me-amd)2 → CoH(Me-amd) + CH3NC(CH3)NCH2", "log10 of a ceiling on the calculated channels' forward rate per second at 200, 300 and 400 °C": {"ωB97M-V": [-8.4, -3.3, 0.2], "PBE0-D3(BJ)": [-9.8, -4.4, -0.7], "r²SCAN-D4": [-8.3, -3.6, -0.1], "ωB97M(2)": [-9.2, -4.0, -0.3]}}, "(CH3)2NNH2": {"fastest_at_400_°C": "(CH3)2NNH2 → N(CH3)2 + NH2", "log10 of a ceiling on the calculated channels' forward rate per second at 200, 300 and 400 °C": {"ωB97M-V": [-9.6, -4.9, -1.7], "PBE0-D3(BJ)": [-8.5, -4.0, -1.1], "r²SCAN-D4": [-6.3, -2.5, 0.1], "ωB97M(2)": [-10.2, -5.3, -2.0], "CCSD(T)": [-9.4, -4.7, -1.6]}}}}, "simulated_growth": {"about": "Simulated every 25 °C. Growth is the metal's atoms a nm² in the last cycle, and counts from 0.15. It's unlimited, as in chemical vapour deposition, if it's over 30 or if a dose of the precursor by itself still deposits over a quarter as much after 200 to 1,900 s of it, on the shared steps, which lack any traps or routes that this cycle's add. That deposit may then still be changing, by tenfold or more. What one reactant deposits otherwise is named at about that share, and etching is a net loss of the metal. Such rates assume an endless supply of gas. Self-limited growth needn't be saturated, since the cycle may clear the residues that stop a reactant by itself. A window is where growth is self-limited, the metal's share of the deposit is within 9 at.% of the film's, the precursor doesn't go on depositing with its residues, and no foreign solid is named. One is named only if it's favoured at the end of every dose (in unlimited growth, of the precursor's), among the elements and the incomplete set of compounds, nearly all binary, that were calculated. The face also has to hold over one atom a nm² of each of its foreign elements, even if only in whole ligands, so a solid may be favoured within a window too. Of several, the one that gains most for each of its atoms is named, though another may be more stable. All four functionals put every checked deposition from a halide, a carbonyl or RuO4 too far uphill, by about half of its enthalpy's mean size, so a lack of growth, or etching, may be false even where they agree.", "doubt": "The precursor's carbon has no sink in the model's main runs, so any that stays shuts the face, and limits the growth by assumption. A lack of deposition by the precursor alone, or a window's upper end, is therefore no sign that it's stable. In the other limit, if its carbon can also become graphite with no barrier, which may be too easy, the precursor alone first goes on depositing at 250 °C in rev-vdW-DF2. Only bare C atoms and chains become graphite, so any other fragments can jam the face, and delay that by over 100 K. Each functional takes free Co(Me-amd)2 at its own lowest spin, with 1 unpaired electron in rev-vdW-DF2, but 3 in r²SCAN+rVV10. On the face they all began from rev-vdW-DF2's spin, so one that favours another may bind it too weakly, by up to several tenths of an eV. Near or below the simulated amounts of C*, DFT's layers rebuild the face or react, so their saturation is unsure, and a real face may go on reacting.", "rev-vdW-DF2": {"outcomes": {"50 to 650 °C": "no growth of Co, with solid C favoured"}, "°C": [100, 150, 200, 250, 300, 350, 400], "Co in a cycle": [0, 0, 0, 0, 0, 0, 0], "Co from the precursor alone, with no sink for its carbon": [0, 0, 0, 0, 0, 0, 0], "Co from the precursor alone, if its residues can form solids, and its carbon graphite, with no barrier": [0, 0, 0, 0.4, 1.8, 12, 78], "C left in broken ligands by its first dose": [12, 12, 12, 11, 9.8, 14, 14], "at_400_°C_where_the_cycles_give_no_growth": {"left_on_each_nm2": {"C*": 14, "N*": 0.4}, "most_limiting_step": "C* + N* → CN*, in the dose and purge of (CH3)2NNH2. Its barrier on the bare face is 1.63 eV. Made ten times faster both ways, it raises the growth a few cycles later from 1e-06 to 0.00029, the most of 4 tried that pile up no residue. Over the last 20 of 200 more cycles the mean growth is 0.00076 with that haste, and 3.5e-07 without."}}, "r²SCAN+rVV10": {"outcomes": {"50 to 650 °C": "no growth of Co, with solid C favoured"}, "°C": [100, 150, 200, 250, 300, 350, 400], "Co in a cycle": [0.0057, 0, 0, 0, 0, 0, 0], "Co from the precursor alone, with no sink for its carbon": [0.0061, 0, 0, 0, 0, 0, 0], "Co from the precursor alone, if its residues can form solids, and its carbon graphite, with no barrier": [0.0061, 0, 0, 0.0067, 0.32, 2.2, 9.3], "C left in broken ligands by its first dose": [12, 12, 12, 12, 12, 8.2, 9.5], "at_400_°C_where_the_cycles_give_no_growth": {"left_on_each_nm2": {"C2*": 4.5, "C*": 0.77}, "most_limiting_step": "CH* + N* → HCN*, in the dose and purge of (CH3)2NNH2. Its barrier on the bare face is 0.91 eV. Made ten times faster both ways, it raises the growth a few cycles later from 5.2e-05 to 0.088, the most of 32 tried that pile up no residue. Over the last 20 of 200 more cycles the mean growth is 0.088 with that haste, and 5.2e-05 without."}}, "optB88-vdW": {"outcomes": {"50 to 650 °C": "no growth of Co, with solid C favoured"}, "°C": [100, 150, 200, 250, 300, 350, 400], "Co in a cycle": [0, 0, 0, 0, 0, 0, 0], "Co from the precursor alone, with no sink for its carbon": [0, 0, 0, 0.02, 0, 0, 0], "Co from the precursor alone, if its residues can form solids, and its carbon graphite, with no barrier": [0, 0, 0, 0.052, 0.79, 2.6, 14], "C left in broken ligands by its first dose": [12, 12, 12, 12, 10, 11, 14], "at_400_°C_where_the_cycles_give_no_growth": {"left_on_each_nm2": {"C*": 14, "N*": 0.34, "C2*": 0.085}, "most_limiting_step": "C* + N* → CN*, in the dose and purge of (CH3)2NNH2. Its barrier on the bare face is 1.64 eV. Made ten times faster both ways, it raises the growth a few cycles later from 9.7e-06 to 0.0017, the most of 30 tried that pile up no residue. Over the last 20 of 200 more cycles the mean growth is 0.00097 with that haste, and 1.1e-05 without."}}, "RPBE": {"outcomes": {"50 to 650 °C": "no growth of Co"}, "°C": [100, 150, 200, 250, 300, 350, 400], "Co in a cycle": [0, 0, 0, 0, 0, 0, 0], "Co from the precursor alone, with no sink for its carbon": [0, 0, 0, 0, 0, 0, 0], "Co from the precursor alone, if its residues can form solids, and its carbon graphite, with no barrier": [0, 0, 0, 0, 0, 0, 0], "C left in broken ligands by its first dose": [0, 0, 0, 0, 0, 0, 0], "at_400_°C_where_the_cycles_give_no_growth": {"left_on_each_nm2": {}}}, "rev-vdW-DF2, if every adsorbate crowds every other": {"50 to 650 °C": "no growth of Co, with solid C favoured"}}, "one_simulated_cycle": {"about": "Cycle 100 of rev-vdW-DF2's simulation at 400 °C, on each nm². Only the largest amounts are given.", "doses": [{"dose": "Co(Me-amd)2", "gases_given_off_less_taken_up": {}, "left_after_its_purge": {"C*": 14, "N*": 0.4}}, {"dose": "(CH3)2NNH2", "gases_given_off_less_taken_up": {"H2(g)": 0.058, "HCN(g)": 0.038, "(CH3)2NNH2(g)": -0.019}, "left_after_its_purge": {"C*": 14, "N*": 0.4}}]}, "simulated_window_up_to_400_°C": {"rev-vdW-DF2": "none", "r²SCAN+rVV10": "none", "optB88-vdW": "none", "RPBE": "none", "agreement": "No functional has one.", "rev-vdW-DF2, if every adsorbate crowds every other": "none", "rev-vdW-DF2, if the steps whose tops weren't found have no barrier": "none"}}